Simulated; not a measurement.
{"formula": "C4H5N2SCl", "space_group": "Cmcm", "property": "band gap", "method": {"name": "HSE06, without phonons or spin–orbit coupling, but for the values that name the coupling", "program": "dft", "known_error": ""}, "structure": {"cell": {"a": 8.011, "b": 12.893, "c": 6.345}, "sites": [["C", "4c", 0, 0.0625, 0.25], ["C", "4c", 0, 0.2809, 0.25], ["C", "8g", 0.1461, 0.1191, 0.25], ["H", "4c", 0, -0.0216, 0.25], ["H", "8g", 0.2306, 0.5842, 0.25], ["H", "8g", 0.2577, 0.2609, 0.25], ["N", "8g", 0.1429, 0.2224, 0.25], ["S", "4c", 0, 0.4091, 0.25], ["Cl", "4c", 0, 0.7926, 0.25]], "relaxed_in": "r²SCAN+rVV10", "starting_structure": "a measured one from the Crystallography Open Database"}, "values": {"band_gap_eV": 2.95, "gap_type": "direct", "valence_top_at": "Γ", "conduction_bottom_at": "Γ", "least_direct_gap_eV": 2.95, "band_gap_with_spin_orbit_eV": 2.95}, "ground_state": {"method": "r²SCAN+rVV10", "program": "dft", "energy_above_hull_meV_per_atom": 220, "band_gap_eV": 2.2, "magnetic_order": "none"}, "notes_on_the_results": {"notes": ["Spin–orbit coupling doesn't change the gap in r²SCAN on this structure, and so is taken not to change HSE06's."]}, "run_times": {"this_property": ["HSE06 single point with band energies (26 atoms, 36 k-points, bands at 4 k-points): 19 s on 16 vCPUs (AMD EPYC).", "r²SCAN single point (26 atoms, 36 k-points): 9 s on 4 vCPUs (AMD EPYC).", "r²SCAN single point (26 atoms, 120 k-points): 8 s on 16 vCPUs (AMD EPYC).", "r²SCAN single point with band energies (26 atoms, 36 k-points, bands at 51 k-points): 9 s on 16 vCPUs (AMD EPYC).", "r²SCAN single point with band energies (26 atoms, 36 k-points, bands at 4 k-points): 8 s on 4 vCPUs (AMD EPYC).", "r²SCAN+SOC single point with band energies (26 atoms, 36 k-points, with a search for the band edges over many further k-points): 10 s on 16 vCPUs (AMD EPYC).", "Together these used 13 vCPU-minutes.", "Of these, the runs added for a study of the band edges with spin–orbit coupling (methods run: r²SCAN, r²SCAN+SOC) used 8.3 vCPU-minutes.", "A calculation may also rest on runs that weren't added for it."]}}